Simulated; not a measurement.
{"formula": "Li2YAcTe4", "space_group": "P2/m", "property": "Bader charges", "method": {"name": "r²SCAN+rVV10, with Bader's analysis of the density", "program": "our DFT code", "known_error": "In our tests on over 100 crystals, our DFT code's and VASP's mean charges of an element differed by 0.01 e in the median, and by about 0.3 e at most, in perchlorates, where our DFT code's match a calculation with all the electrons."}, "notes": ["A Bader charge is not an oxidation state: in a salt it's usually smaller, and in an alloy it also counts how the atoms share the space.", "Our own script averages the atoms' charges, and gives any maximum of the density on a bond between two like atoms of a non-metal or metalloid to those atoms.", "The values leave out spin–orbit coupling.", "The remaining notes are on the crystal's structure and ground state.", "The gap in r²SCAN+rVV10 is typically 20 to 30% too narrow, by our tests.", "With spin–orbit coupling a gap in r²SCAN+rVV10 is usually too narrow, so it needn't be nearer the real one than the gap without."], "values": {"mean_charges_e": {"Li": 0.91, "Y": 1.88, "Ac": 1.88, "Te": -1.39}, "mean_basin_volumes_Å3": {"Li": 4.5, "Y": 16.8, "Ac": 26.4, "Te": 49.1}}, "structure": {"cell": {"a": 7.536, "b": 4.493, "c": 7.816, "beta": 110.1}, "sites": [["Li", "1a", 0, 0, 0], ["Li", "1f", 0, 0.5, 0.5], ["Y", "1e", 0.5, 0.5, 0], ["Ac", "1g", 0.5, 0, 0.5], ["Te", "2m", 0.2423, 0, 0.7635], ["Te", "2n", 0.2332, 0.5, 0.2266]], "relaxed_in": "r²SCAN+rVV10", "starting_structure": "a calculated one from the Alexandria database"}, "ground_state": {"method": "r²SCAN+rVV10", "program": "our DFT code", "energy_above_hull_meV_per_atom": 48, "magnetic_order": "none"}, "run_times": {"this_property": ["Our DFT code, r²SCAN+rVV10 single point with Bader charges (8 atoms, 150 k-points): 40 s on 4 vCPUs (Intel Xeon)."]}}